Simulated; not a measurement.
{"formula": "Ca4AgAu2", "space_group": "Cm", "property": "plasma frequency and Fermi velocity", "method": {"name": "r²SCAN", "program": "The DFT code and BoltzTraP2 26.3.1", "known_error": "In our tests on 28 metals, its plasma frequencies missed the measured ones by 13% in the median and were mostly too high, most of all in the magnets Fe and FeSn, at 1.7 and 2.6 times the measured."}, "notes": ["BoltzTraP2 interpolated the bands from 3094 irreducible k-points. The sums over the Fermi surface are at 300 K, without spin–orbit coupling. The plasma frequency is Drude's, unscreened. All electrons are taken to have one mean free path λ, which isn't calculated. Correlations that make electrons heavier are left out."], "values": {"plasma_frequency_eV": 2.81, "rms_fermi_velocity_1e5_m_per_s": 3.98, "resistivity_times_mean_free_path_1e-16_ohm_m2": 26.6, "lowest_plasma_frequency_eV": 2.57, "highest_plasma_frequency_eV": 3.09, "resistivity_times_mean_free_path_along_best_axis_1e-16_ohm_m2": 22.9, "resistivity_times_mean_free_path_along_worst_axis_1e-16_ohm_m2": 30.9}, "structure": {"cell": {"a": 11.74, "b": 9.154, "c": 7.952, "beta": 109.73}, "sites": [["Ca", "2a", 0, 0, 0], ["Ca", "2a", -0.001, 0, 0.4902], ["Ca", "2a", 0.4927, 0, 0.4879], ["Ca", "2a", 0.494, 0, 0.9967], ["Ca", "4b", 0.2185, 0.2441, 0.3551], ["Ca", "4b", 0.2277, 0.2437, 0.855], ["Ag", "2a", 0.7768, 0, 0.1298], ["Ag", "2a", 0.7815, 0, 0.6374], ["Au", "2a", 0.2733, 0, 0.1283], ["Au", "2a", 0.2821, 0, 0.6363], ["Au", "4b", 0.4392, 0.2522, 0.2162]], "relaxed_in": "r²SCAN", "starting_structure": "a calculated one from the Alexandria database"}, "ground_state": {"method": "r²SCAN", "program": "dft", "energy_above_hull_meV_per_atom": 47, "magnetic_order": "none"}, "notes_on_the_results": {"notes": ["The plasma frequency is 3.09 eV along b, 2.74 at 6° from c and 2.57 at 6° from the normal to the bc plane, with a root mean square of 2.81. On their own k-mesh, these sums have 0.55 states per eV and atom at the Fermi level.", "The resistivity times λ is 22.9 × 10⁻¹⁶ Ω m² along b, 27.1 at 3° from c and 30.9 at 3° from the normal to the bc plane, with a harmonic mean of 26.6."]}, "run_times": {"this_property": ["r²SCAN single point with band energies, 12 runs (14 atoms, 147 k-points): from 37 s (bands at 59 k-points) to 3.2 min (bands at 1,031 k-points) on 16 vCPUs, summing to 19 min.", "BoltzTraP2, band interpolation and Boltzmann transport, 5 runs (14 atoms): from 2 s (7 bands, 59 irreducible k-points) to 49 s (8 bands, 3,094 irreducible k-points) on 4 vCPUs (Intel Xeon), summing to 64 s.", "Together these used 5.2 vCPU-hours."]}}